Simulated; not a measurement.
{"material": "amorphous Ge₀.₈Al₀.₂O₁.₉ on GaN", "family": "amorphous insulators on GaN and silicon carbide", "design": {"channel": "GaN", "host": "Ge", "guest": "Al", "share": 0.2, "nitrogen": 0}, "what": "one periodic stack of amorphous Ge₀.₈Al₀.₂O₁.₉ and GaN(0001), with two interfaces", "formula": "Al8Ga120Ge32H18N120O85", "method": "Quenched from the melt with the learned potential PET-MAD, and partly relaxed in r²SCAN with the channel's inner planes held. The barriers use this stack's line-up, HSE06 edges for the channel, and dielectric-dependent PBE0 edges for the vibrating glass. The channel is two mirrored halves, whose backs are capped with hydrogen and face each other across a gap.", "check_against_measurements": {"summary": "Barriers for holes were compared with 18 photoemission values from three groups, mostly of simple oxides on GaN. A change of insulator within one group's values was 0.63 eV off, against 1.03 eV for predicting no change, but among the metal oxides alone it was hardly better than predicting no change. Barriers for electrons failed the same check (1.6 eV off, no better than no change), and oxynitrides, the interface's own dipole and the other properties are unchecked.", "properties": {"barrier for holes": {"bar": "missed, with an error in a change of 0.63 eV, where 0.5 was allowed and predicting no change gives 1.03", "least_change_taken_as_resolved": "0.65 eV"}}, "failed": {"barrier for electrons": "an error in a change of 1.63 eV, against a bar of 0.50 and 1.60 for predicting no change"}}, "known_limit": "Against 12 measured cases on GaN and SiC, ten of this method's conduction edges were within about 0.8 eV, as often high as low. MgO's was about 3 eV too low, and that of an oxide of Al and Ti 1.5 eV too high. So a change in the barrier for electrons between insulators was no better than predicting none.", "caveats": ["By our own rule, a cell is partly crystallised if its cations' strongest Bragg peak is over half a perfect crystal's. Glassy ones have 0.15 to 0.4 of it, and some lie between.", "The hybrid's gaps of these glasses can miss those of real films by about 2 eV either way. Silica's is 9.9 eV against a measured 8.9 (Afanas'ev and Stesmans, 2000), and MgO's barriers on GaN are 2.3 eV for holes and 0.1 for electrons, against a measured 1.2 and 2.8 (Supardan and colleagues, 2019)."], "quench_ps": 14.1, "partly_crystallised": false, "strongest_bragg_peak_of_the_cations": 0.253, "barriers_ev": {"electrons": 0.448, "holes": 2.957}, "r2scan_gap_at_one_k_point_ev": 1.849, "largest_force_left_ev_angstrom": 0.123, "structure_from_learned_potential": {"lattice_angstrom": [[9.567, 5.524, 0.0], [-9.567, 5.524, 0.0], [0.0, 0.0, 45.861]], "sites_fractional": [["Ga", 0.9952, 0.496, 0.6117], ["Ga", 0.1591, 0.8327, 0.613], ["Ga", 0.0073, 0.9985, 0.613], ["Ga", 0.1613, 0.3269, 0.6098], ["Ga", 0.3314, 0.6668, 0.6118], ["Ga", 0.3343, 0.154, 0.6156], ["Ga", 0.4863, 0.4861, 0.6125], ["Ga", 0.6668, 0.8301, 0.6123], ["Ga", 0.5003, 0.9961, 0.6123], ["Ga", 0.6647, 0.3311, 0.6127], ["Ga", 0.8233, 0.6614, 0.6105], ["Ga", 0.8277, 0.1614, 0.6101], ["N", 0.1627, 0.6653, 0.5987], ["N", 0.3337, 0.9905, 0.5978], ["N", 0.1709, 0.1657, 0.5978], ["N", 0.3261, 0.4975, 0.5978], ["N", 0.502, 0.8313, 0.5982], ["N", 0.4967, 0.3269, 0.5981], ["N", 0.6548, 0.6578, 0.5989], ["N", 0.8344, 0.9958, 0.5977], ["N", 0.6638, 0.1641, 0.5973], ["N", 0.8291, 0.4978, 0.5976], ["N", 0.9902, 0.8255, 0.5972], ["N", 0.9955, 0.33, 0.5977], ["Ga", 0.1663, 0.6673, 0.5559], ["Ga", 0.3336, 0.9993, 0.5559], ["Ga", 0.168, 0.1658, 0.5557], ["Ga", 0.3329, 0.5001, 0.5553], ["Ga", 0.5007, 0.8339, 0.5556], ["Ga", 0.4992, 0.3317, 0.5561], ["Ga", 0.6647, 0.6654, 0.5557], ["Ga", 0.834, 0.9991, 0.5555], ["Ga", 0.6658, 0.1665, 0.5553], ["Ga", 0.8323, 0.4993, 0.5553], ["Ga", 0.9993, 0.8328, 0.5552], ["Ga", 0.9994, 0.3331, 0.555], ["N", 0.0, 0.5, 0.5412], ["N", 0.1667, 0.8333, 0.5412], ["N", 0.0, 0.0, 0.5412], ["N", 0.1667, 0.3333, 0.5412], ["N", 0.3333, 0.6667, 0.5412], ["N", 0.3333, 0.1667, 0.5412], ["N", 0.5, 0.5, 0.5412], ["N", 0.6667, 0.8333, 0.5412], ["N", 0.5, 0.0, 0.5412], ["N", 0.6667, 0.3333, 0.5412], ["N", 0.8333, 0.6667, 0.5412], ["N", 0.8333, 0.1667, 0.5412], ["Ga", 0.0, 0.5, 0.4985], ["Ga", 0.1667, 0.8333, 0.4985], ["Ga", 0.0, 0.0, 0.4985], ["Ga", 0.1667, 0.3333, 0.4985], ["Ga", 0.3333, 0.6667, 0.4985], ["Ga", 0.3333, 0.1667, 0.4985], ["Ga", 0.5, 0.5, 0.4985], ["Ga", 0.6667, 0.8333, 0.4985], ["Ga", 0.5, 0.0, 0.4985], ["Ga", 0.6667, 0.3333, 0.4985], ["Ga", 0.8333, 0.6667, 0.4985], ["Ga", 0.8333, 0.1667, 0.4985], ["N", 0.1667, 0.6667, 0.4846], ["N", 0.3333, 1.0, 0.4846], ["N", 0.1667, 0.1667, 0.4846], ["N", 0.3333, 0.5, 0.4846], ["N", 0.5, 0.8333, 0.4846], ["N", 0.5, 0.3333, 0.4846], ["N", 0.6667, 0.6667, 0.4846], ["N", 0.8333, 1.0, 0.4846], ["N", 0.6667, 0.1667, 0.4846], ["N", 0.8333, 0.5, 0.4846], ["N", 0.0, 0.8333, 0.4846], ["N", 1.0, 0.3333, 0.4846], ["Ga", 0.1667, 0.6667, 0.4419], ["Ga", 0.3333, 1.0, 0.4419], ["Ga", 0.1667, 0.1667, 0.4419], ["Ga", 0.3333, 0.5, 0.4419], ["Ga", 0.5, 0.8333, 0.4419], ["Ga", 0.5, 0.3333, 0.4419], ["Ga", 0.6667, 0.6667, 0.4419], ["Ga", 0.8333, 1.0, 0.4419], ["Ga", 0.6667, 0.1667, 0.4419], ["Ga", 0.8333, 0.5, 0.4419], ["Ga", 0.0, 0.8333, 0.4419], ["Ga", 1.0, 0.3333, 0.4419], ["N", 0.0, 0.5, 0.4279], ["N", 0.1667, 0.8333, 0.4279], ["N", 0.0, 0.0, 0.4279], ["N", 0.1667, 0.3333, 0.4279], ["N", 0.3333, 0.6667, 0.4279], ["N", 0.3333, 0.1667, 0.4279], ["N", 0.5, 0.5, 0.4279], ["N", 0.6667, 0.8333, 0.4279], ["N", 0.5, 0.0, 0.4279], ["N", 0.6667, 0.3333, 0.4279], ["N", 0.8333, 0.6667, 0.4279], ["N", 0.8333, 0.1667, 0.4279], ["Ga", 0.0, 0.5, 0.3853], ["Ga", 0.1667, 0.8333, 0.3853], ["Ga", 0.0, 0.0, 0.3853], ["Ga", 0.1667, 0.3333, 0.3853], ["Ga", 0.3333, 0.6667, 0.3853], ["Ga", 0.3333, 0.1667, 0.3853], ["Ga", 0.5, 0.5, 0.3853], ["Ga", 0.6667, 0.8333, 0.3853], ["Ga", 0.5, 0.0, 0.3853], ["Ga", 0.6667, 0.3333, 0.3853], ["Ga", 0.8333, 0.6667, 0.3853], ["Ga", 0.8333, 0.1667, 0.3853], ["N", 0.1667, 0.6667, 0.3713], ["N", 0.3333, 1.0, 0.3713], ["N", 0.1667, 0.1667, 0.3713], ["N", 0.3333, 0.5, 0.3713], ["N", 0.5, 0.8333, 0.3713], ["N", 0.5, 0.3333, 0.3713], ["N", 0.6667, 0.6667, 0.3713], ["N", 0.8333, 1.0, 0.3713], ["N", 0.6667, 0.1667, 0.3713], ["N", 0.8333, 0.5, 0.3713], ["N", 0.0, 0.8333, 0.3713], ["N", 1.0, 0.3333, 0.3713], ["H", 0.3333, 1.0, 0.3491], ["H", 0.1667, 0.1667, 0.3491], ["H", 0.3333, 0.5, 0.3491], ["H", 0.5, 0.8333, 0.3491], ["H", 0.6667, 0.6667, 0.3491], ["H", 0.6667, 0.1667, 0.3491], ["H", 0.8333, 0.5, 0.3491], ["H", 0.0, 0.8333, 0.3491], ["H", 1.0, 0.3333, 0.3491], ["Ga", 0.0058, 0.502, 0.0013], ["Ga", 0.1674, 0.8321, 0.0004], ["Ga", 0.0005, 0.9951, 0.9995], ["Ga", 0.1721, 0.3308, 0.9997], ["Ga", 0.3385, 0.673, 0.9987], ["Ga", 0.3411, 0.1666, 0.9989], ["Ga", 0.5058, 0.5008, 0.9982], ["Ga", 0.6748, 0.8377, 0.006], ["Ga", 0.5083, 0.005, 0.0022], ["Ga", 0.6724, 0.3396, 0.9988], ["Ga", 0.8363, 0.6635, 0.9997], ["Ga", 0.8396, 0.1738, 0.9975], ["N", 0.1728, 0.6686, 0.0142], ["N", 0.3365, 0.9972, 0.0142], ["N", 0.1696, 0.1601, 0.0134], ["N", 0.3389, 0.5046, 0.0123], ["N", 0.506, 0.8359, 0.0144], ["N", 0.5058, 0.3376, 0.0138], ["N", 0.6685, 0.6684, 0.0139], ["N", 0.8381, 0.0079, 0.0139], ["N", 0.6736, 0.1724, 0.0142], ["N", 0.8375, 0.4993, 0.0152], ["N", 0.9986, 0.8296, 0.0147], ["N", 0.0077, 0.3337, 0.014], ["Ga", 0.1673, 0.6669, 0.0564], ["Ga", 0.3331, 0.9997, 0.0565], ["Ga", 0.1672, 0.1655, 0.056], ["Ga", 0.3342, 0.5008, 0.0555], ["Ga", 0.4994, 0.8332, 0.0573], ["Ga", 0.5013, 0.3339, 0.056], ["Ga", 0.6666, 0.6651, 0.0568], ["Ga", 0.8356, 0.0033, 0.0568], ["Ga", 0.6688, 0.1686, 0.0563], ["Ga", 0.8334, 0.4993, 0.0567], ["Ga", 0.9994, 0.8324, 0.0565], ["Ga", 0.001, 0.3332, 0.0561], ["N", 0.0, 0.5, 0.0706], ["N", 0.1667, 0.8333, 0.0706], ["N", 0.0, 0.0, 0.0706], ["N", 0.1667, 0.3333, 0.0706], ["N", 0.3333, 0.6667, 0.0706], ["N", 0.3333, 0.1667, 0.0706], ["N", 0.5, 0.5, 0.0706], ["N", 0.6667, 0.8333, 0.0706], ["N", 0.5, 0.0, 0.0706], ["N", 0.6667, 0.3333, 0.0706], ["N", 0.8333, 0.6667, 0.0706], ["N", 0.8333, 0.1667, 0.0706], ["Ga", 0.0, 0.5, 0.1133], ["Ga", 0.1667, 0.8333, 0.1133], ["Ga", 0.0, 0.0, 0.1133], ["Ga", 0.1667, 0.3333, 0.1133], ["Ga", 0.3333, 0.6667, 0.1133], ["Ga", 0.3333, 0.1667, 0.1133], ["Ga", 0.5, 0.5, 0.1133], ["Ga", 0.6667, 0.8333, 0.1133], ["Ga", 0.5, 0.0, 0.1133], ["Ga", 0.6667, 0.3333, 0.1133], ["Ga", 0.8333, 0.6667, 0.1133], ["Ga", 0.8333, 0.1667, 0.1133], ["N", 0.1667, 0.6667, 0.1272], ["N", 0.3333, 1.0, 0.1272], ["N", 0.1667, 0.1667, 0.1272], ["N", 0.3333, 0.5, 0.1272], ["N", 0.5, 0.8333, 0.1272], ["N", 0.5, 0.3333, 0.1272], ["N", 0.6667, 0.6667, 0.1272], ["N", 0.8333, 1.0, 0.1272], ["N", 0.6667, 0.1667, 0.1272], ["N", 0.8333, 0.5, 0.1272], ["N", 0.0, 0.8333, 0.1272], ["N", 1.0, 0.3333, 0.1272], ["Ga", 0.1667, 0.6667, 0.1699], ["Ga", 0.3333, 1.0, 0.1699], ["Ga", 0.1667, 0.1667, 0.1699], ["Ga", 0.3333, 0.5, 0.1699], ["Ga", 0.5, 0.8333, 0.1699], ["Ga", 0.5, 0.3333, 0.1699], ["Ga", 0.6667, 0.6667, 0.1699], ["Ga", 0.8333, 1.0, 0.1699], ["Ga", 0.6667, 0.1667, 0.1699], ["Ga", 0.8333, 0.5, 0.1699], ["Ga", 0.0, 0.8333, 0.1699], ["Ga", 1.0, 0.3333, 0.1699], ["N", 0.0, 0.5, 0.1838], ["N", 0.1667, 0.8333, 0.1838], ["N", 0.0, 0.0, 0.1838], ["N", 0.1667, 0.3333, 0.1838], ["N", 0.3333, 0.6667, 0.1838], ["N", 0.3333, 0.1667, 0.1838], ["N", 0.5, 0.5, 0.1838], ["N", 0.6667, 0.8333, 0.1838], ["N", 0.5, 0.0, 0.1838], ["N", 0.6667, 0.3333, 0.1838], ["N", 0.8333, 0.6667, 0.1838], ["N", 0.8333, 0.1667, 0.1838], ["Ga", 0.0, 0.5, 0.2265], ["Ga", 0.1667, 0.8333, 0.2265], ["Ga", 0.0, 0.0, 0.2265], ["Ga", 0.1667, 0.3333, 0.2265], ["Ga", 0.3333, 0.6667, 0.2265], ["Ga", 0.3333, 0.1667, 0.2265], ["Ga", 0.5, 0.5, 0.2265], ["Ga", 0.6667, 0.8333, 0.2265], ["Ga", 0.5, 0.0, 0.2265], ["Ga", 0.6667, 0.3333, 0.2265], ["Ga", 0.8333, 0.6667, 0.2265], ["Ga", 0.8333, 0.1667, 0.2265], ["N", 0.1667, 0.6667, 0.2405], ["N", 0.3333, 1.0, 0.2405], ["N", 0.1667, 0.1667, 0.2405], ["N", 0.3333, 0.5, 0.2405], ["N", 0.5, 0.8333, 0.2405], ["N", 0.5, 0.3333, 0.2405], ["N", 0.6667, 0.6667, 0.2405], ["N", 0.8333, 1.0, 0.2405], ["N", 0.6667, 0.1667, 0.2405], ["N", 0.8333, 0.5, 0.2405], ["N", 0.0, 0.8333, 0.2405], ["N", 1.0, 0.3333, 0.2405], ["H", 0.3333, 1.0, 0.2627], ["H", 0.1667, 0.1667, 0.2627], ["H", 0.3333, 0.5, 0.2627], ["H", 0.5, 0.8333, 0.2627], ["H", 0.6667, 0.6667, 0.2627], ["H", 0.6667, 0.1667, 0.2627], ["H", 0.8333, 0.5, 0.2627], ["H", 0.0, 0.8333, 0.2627], ["H", 1.0, 0.3333, 0.2627], ["O", 0.0013, 0.098, 0.8532], ["Ge", 0.9426, 0.8967, 0.9289], ["Ge", 0.2935, 0.3723, 0.6733], ["O", 0.1232, 0.3372, 0.8163], ["Al", 0.669, 0.8339, 0.9024], ["O", 0.8105, 0.1703, 0.7469], ["O", 0.0526, 0.7037, 0.7502], ["O", 0.088, 0.2181, 0.7552], ["O", 0.7369, 0.3713, 0.7396], ["O", 0.1051, 0.7601, 0.6565], ["O", 0.1189, 0.5035, 0.8721], ["O", 0.7808, 0.1281, 0.8821], ["O", 0.7518, 0.5718, 0.966], ["Ge", 0.7273, 0.9377, 0.7921], ["Al", 0.6622, 0.99, 0.6741], ["O", 0.5101, 0.2296, 0.706], ["Ge", 0.9582, 0.1524, 0.6703], ["O", 0.6597, 0.7605, 0.8688], ["Ge", 0.6907, 0.6085, 0.9341], ["Ge", 0.0662, 0.7971, 0.8446], ["O", 0.1335, 0.0837, 0.8008], ["Ge", 0.4497, 0.8637, 0.9381], ["O", 0.1129, 0.9707, 0.9156], ["O", 0.5736, 0.218, 0.9054], ["O", 0.6431, 0.7371, 0.9342], ["O", 0.2841, 0.1286, 0.7495], ["O", 0.462, 0.262, 0.8556], ["Ge", 0.7565, 0.4709, 0.7697], ["O", 0.706, 0.7843, 0.8077], ["O", 0.322, 0.4258, 0.8608], ["Al", 0.0124, 0.5542, 0.8901], ["Al", 0.5171, 0.1481, 0.944], ["Ge", 0.599, 0.7654, 0.7305], ["O", 0.9151, 0.9321, 0.9639], ["O", 0.6869, 0.3317, 0.6525], ["O", 0.8769, 0.4064, 0.9086], ["O", 0.8607, 0.2046, 0.9576], ["O", 0.4025, 0.3834, 0.8066], ["O", 0.8133, 0.0015, 0.6947], ["Ge", 0.5008, 0.3277, 0.8939], ["Ge", 0.9849, 0.2688, 0.7358], ["Ge", 0.1304, 0.9178, 0.673], ["O", 0.2544, 0.9741, 0.7001], ["O", 0.8612, 0.723, 0.9172], ["O", 0.1215, 0.8208, 0.9623], ["Ge", 0.3024, 0.4435, 0.8232], ["Ge", 0.4871, 0.0033, 0.7867], ["Al", 0.8197, 0.4884, 0.8326], ["O", 0.1765, 0.5737, 0.7814], ["O", 0.6844, 0.8999, 0.7554], ["O", 0.6767, 0.8393, 0.6538], ["O", 0.5355, 0.0143, 0.6529], ["O", 0.1344, 0.2933, 0.6508], ["O", 0.9913, 0.5016, 0.9621], ["O", 0.4934, 0.4826, 0.9573], ["O", 0.1238, 0.7172, 0.9044], ["Ge", 0.0812, 0.6587, 0.7849], ["Ge", 0.1766, 0.8593, 0.9266], ["O", 0.6585, 0.131, 0.6966], ["O", 0.6809, 0.302, 0.9582], ["Ge", 0.9348, 0.6091, 0.6662], ["O", 0.2186, 0.9445, 0.8596], ["O", 0.9815, 0.9119, 0.7521], ["O", 0.3507, 0.6963, 0.6508], ["O", 0.8173, 0.1447, 0.6507], ["Ge", 0.3599, 0.6708, 0.7792], ["O", 0.5225, 0.8131, 0.7011], ["Ge", 0.3492, 0.6738, 0.6874], ["Ge", 0.3319, 0.1483, 0.7127], ["Ge", 0.8163, 0.8514, 0.6783], ["Ge", 0.7443, 0.7342, 0.8409], ["O", 0.4511, 0.6408, 0.7512], ["O", 0.6132, 0.9897, 0.8069], ["O", 0.964, 0.6136, 0.856], ["O", 0.1936, 0.2991, 0.9616], ["O", 0.2294, 0.6935, 0.7072], ["O", 0.3903, 0.6223, 0.8138], ["Ge", 0.5543, 0.1848, 0.6697], ["Ge", 0.0396, 0.1539, 0.817], ["O", 0.6919, 0.5505, 0.8373], ["O", 0.725, 0.7365, 0.7115], ["O", 0.7467, 0.3369, 0.8529], ["O", 0.3935, 0.1696, 0.9618], ["O", 0.362, 0.9552, 0.925], ["O", 0.4375, 0.4424, 0.651], ["Ge", 0.1139, 0.0745, 0.7618], ["O", 0.5471, 0.0152, 0.9617], ["O", 0.8233, 0.6703, 0.6524], ["O", 0.0224, 0.2683, 0.6988], ["O", 0.2469, 0.2259, 0.6953], ["O", 0.4071, 0.0764, 0.8085], ["O", 0.9587, 0.0032, 0.6538], ["O", 0.3673, 0.8321, 0.7766], ["O", 0.6284, 0.4957, 0.9021], ["Ge", 0.3851, 0.0634, 0.846], ["O", 0.9698, 0.4867, 0.6516], ["O", 0.9308, 0.6087, 0.7045], ["O", 0.5193, 0.0466, 0.8612], ["O", 0.9283, 0.8295, 0.8432], ["O", 0.8594, 0.9709, 0.906], ["O", 0.9728, 0.8581, 0.6949], ["Al", 0.9137, 0.7495, 0.7332], ["O", 0.3141, 0.5075, 0.9169], ["Ge", 0.333, 0.387, 0.9388], ["Ge", 0.6754, 0.1933, 0.7328], ["Al", 0.0683, 0.5945, 0.7225], ["O", 0.4022, 0.1616, 0.6529], ["O", 0.0772, 0.2654, 0.9027], ["Ge", 0.9385, 0.1296, 0.8851], ["O", 0.5294, 0.0948, 0.7545], ["O", 0.0229, 0.4388, 0.7385], ["O", 0.1362, 0.7899, 0.8109], ["O", 0.1615, 0.9912, 0.6383], ["O", 0.9082, 0.5271, 0.797], ["O", 0.5512, 0.8899, 0.9082], ["O", 0.3461, 0.276, 0.9116], ["Al", 0.5393, 0.3861, 0.8235], ["Ge", 0.8596, 0.3547, 0.9452], ["O", 0.8833, 0.0885, 0.7984], ["Ge", 0.2062, 0.4283, 0.887], ["Ge", 0.672, 0.1923, 0.8749], ["O", 0.355, 0.7192, 0.9595], ["O", 0.6559, 0.3714, 0.7998], ["O", 0.7808, 0.6281, 0.7583], ["O", 0.3213, 0.5073, 0.6972]]}, "structure_after_r2scan": {"lattice_angstrom": [[9.567, 5.524, 0.0], [-9.567, 5.524, 0.0], [0.0, 0.0, 45.861]], "sites_fractional": [["Ga", 0.9955, 0.4987, 0.6115], ["Ga", 0.1591, 0.8358, 0.6127], ["Ga", 0.0075, 0.0018, 0.6125], ["Ga", 0.1615, 0.33, 0.6094], ["Ga", 0.3312, 0.6694, 0.6115], ["Ga", 0.3339, 0.1569, 0.6151], ["Ga", 0.4865, 0.4887, 0.6122], ["Ga", 0.6667, 0.8326, 0.6118], ["Ga", 0.5002, 0.9986, 0.6117], ["Ga", 0.6648, 0.3338, 0.6122], ["Ga", 0.8238, 0.6645, 0.6099], ["Ga", 0.8276, 0.1639, 0.6096], ["N", 0.1628, 0.668, 0.5986], ["N", 0.3335, 0.9932, 0.5977], ["N", 0.1706, 0.1687, 0.5976], ["N", 0.3265, 0.5004, 0.5978], ["N", 0.5017, 0.8334, 0.598], ["N", 0.4969, 0.3296, 0.5979], ["N", 0.655, 0.6602, 0.5988], ["N", 0.8345, 0.9984, 0.5976], ["N", 0.6638, 0.1666, 0.5971], ["N", 0.8297, 0.5005, 0.5975], ["N", 0.9906, 0.8287, 0.597], ["N", 0.9955, 0.3326, 0.5976], ["Ga", 0.1663, 0.6674, 0.5557], ["Ga", 0.3337, 0.9995, 0.5556], ["Ga", 0.168, 0.1661, 0.5554], ["Ga", 0.3328, 0.5002, 0.5551], ["Ga", 0.5007, 0.8341, 0.5553], ["Ga", 0.4993, 0.332, 0.5558], ["Ga", 0.6647, 0.6655, 0.5555], ["Ga", 0.8339, 0.9993, 0.5553], ["Ga", 0.6657, 0.1666, 0.555], ["Ga", 0.8323, 0.4995, 0.5551], ["Ga", 0.9993, 0.833, 0.5549], ["Ga", 0.9995, 0.3333, 0.5548], ["N", 0.0, 0.5, 0.5412], ["N", 0.1667, 0.8333, 0.5412], ["N", 0.0, 0.0, 0.5412], ["N", 0.1667, 0.3333, 0.5412], ["N", 0.3333, 0.6667, 0.5412], ["N", 0.3333, 0.1667, 0.5412], ["N", 0.5, 0.5, 0.5412], ["N", 0.6667, 0.8333, 0.5412], ["N", 0.5, 0.0, 0.5412], ["N", 0.6667, 0.3333, 0.5412], ["N", 0.8333, 0.6667, 0.5412], ["N", 0.8333, 0.1667, 0.5412], ["Ga", 0.0, 0.5, 0.4985], ["Ga", 0.1667, 0.8333, 0.4985], ["Ga", 0.0, 0.0, 0.4985], ["Ga", 0.1667, 0.3333, 0.4985], ["Ga", 0.3333, 0.6667, 0.4985], ["Ga", 0.3333, 0.1667, 0.4985], ["Ga", 0.5, 0.5, 0.4985], ["Ga", 0.6667, 0.8333, 0.4985], ["Ga", 0.5, 0.0, 0.4985], ["Ga", 0.6667, 0.3333, 0.4985], ["Ga", 0.8333, 0.6667, 0.4985], ["Ga", 0.8333, 0.1667, 0.4985], ["N", 0.1667, 0.6667, 0.4846], ["N", 0.3333, 1.0, 0.4846], ["N", 0.1667, 0.1667, 0.4846], ["N", 0.3333, 0.5, 0.4846], ["N", 0.5, 0.8333, 0.4846], ["N", 0.5, 0.3333, 0.4846], ["N", 0.6667, 0.6667, 0.4846], ["N", 0.8333, 1.0, 0.4846], ["N", 0.6667, 0.1667, 0.4846], ["N", 0.8333, 0.5, 0.4846], ["N", 0.0, 0.8333, 0.4846], ["N", 1.0, 0.3333, 0.4846], ["Ga", 0.1667, 0.6667, 0.4419], ["Ga", 0.3333, 1.0, 0.4419], ["Ga", 0.1667, 0.1667, 0.4419], ["Ga", 0.3333, 0.5, 0.4419], ["Ga", 0.5, 0.8333, 0.4419], ["Ga", 0.5, 0.3333, 0.4419], ["Ga", 0.6667, 0.6667, 0.4419], ["Ga", 0.8333, 1.0, 0.4419], ["Ga", 0.6667, 0.1667, 0.4419], ["Ga", 0.8333, 0.5, 0.4419], ["Ga", 0.0, 0.8333, 0.4419], ["Ga", 1.0, 0.3333, 0.4419], ["N", 0.0, 0.5, 0.4279], ["N", 0.1667, 0.8333, 0.4279], ["N", 0.0, 0.0, 0.4279], ["N", 0.1667, 0.3333, 0.4279], ["N", 0.3333, 0.6667, 0.4279], ["N", 0.3333, 0.1667, 0.4279], ["N", 0.5, 0.5, 0.4279], ["N", 0.6667, 0.8333, 0.4279], ["N", 0.5, 0.0, 0.4279], ["N", 0.6667, 0.3333, 0.4279], ["N", 0.8333, 0.6667, 0.4279], ["N", 0.8333, 0.1667, 0.4279], ["Ga", 0.0, 0.5, 0.3853], ["Ga", 0.1667, 0.8333, 0.3853], ["Ga", 0.0, 0.0, 0.3853], ["Ga", 0.1667, 0.3333, 0.3853], ["Ga", 0.3333, 0.6667, 0.3853], ["Ga", 0.3333, 0.1667, 0.3853], ["Ga", 0.5, 0.5, 0.3853], ["Ga", 0.6667, 0.8333, 0.3853], ["Ga", 0.5, 0.0, 0.3853], ["Ga", 0.6667, 0.3333, 0.3853], ["Ga", 0.8333, 0.6667, 0.3853], ["Ga", 0.8333, 0.1667, 0.3853], ["N", 0.1667, 0.6667, 0.3713], ["N", 0.3333, 1.0, 0.3713], ["N", 0.1667, 0.1667, 0.3713], ["N", 0.3333, 0.5, 0.3713], ["N", 0.5, 0.8333, 0.3713], ["N", 0.5, 0.3333, 0.3713], ["N", 0.6667, 0.6667, 0.3713], ["N", 0.8333, 1.0, 0.3713], ["N", 0.6667, 0.1667, 0.3713], ["N", 0.8333, 0.5, 0.3713], ["N", 0.0, 0.8333, 0.3713], ["N", 1.0, 0.3333, 0.3713], ["H", 0.3333, 1.0, 0.3491], ["H", 0.1667, 0.1667, 0.3491], ["H", 0.3333, 0.5, 0.3491], ["H", 0.5, 0.8333, 0.3491], ["H", 0.6667, 0.6667, 0.3491], ["H", 0.6667, 0.1667, 0.3491], ["H", 0.8333, 0.5, 0.3491], ["H", 0.0, 0.8333, 0.3491], ["H", 1.0, 0.3333, 0.3491], ["Ga", 0.0056, 0.5033, 0.0012], ["Ga", 0.1666, 0.8339, 0.0004], ["Ga", 0.9991, 0.996, 0.9996], ["Ga", 0.1711, 0.3315, 0.9998], ["Ga", 0.338, 0.6744, 0.9989], ["Ga", 0.34, 0.1672, 0.9989], ["Ga", 0.5048, 0.5015, 0.9984], ["Ga", 0.6744, 0.8385, 0.0056], ["Ga", 0.5084, 0.0062, 0.0023], ["Ga", 0.6718, 0.3406, 0.9988], ["Ga", 0.8354, 0.6642, 0.9998], ["Ga", 0.8389, 0.1748, 0.9974], ["N", 0.1722, 0.6702, 0.014], ["N", 0.3366, 0.9984, 0.0141], ["N", 0.1688, 0.1609, 0.0133], ["N", 0.3381, 0.5055, 0.0122], ["N", 0.506, 0.837, 0.0143], ["N", 0.505, 0.3381, 0.0137], ["N", 0.6678, 0.669, 0.0138], ["N", 0.8373, 0.0089, 0.0138], ["N", 0.6736, 0.1738, 0.0141], ["N", 0.8371, 0.5002, 0.015], ["N", 0.9977, 0.8307, 0.0146], ["N", 0.0069, 0.3348, 0.0138], ["Ga", 0.1672, 0.667, 0.0565], ["Ga", 0.3331, 0.9998, 0.0565], ["Ga", 0.1672, 0.1655, 0.056], ["Ga", 0.3341, 0.5008, 0.0556], ["Ga", 0.4994, 0.8334, 0.0573], ["Ga", 0.5013, 0.3339, 0.0561], ["Ga", 0.6666, 0.6651, 0.0569], ["Ga", 0.8356, 0.0035, 0.0569], ["Ga", 0.6687, 0.1687, 0.0564], ["Ga", 0.8333, 0.4993, 0.0568], ["Ga", 0.9994, 0.8325, 0.0567], ["Ga", 0.0009, 0.3332, 0.0562], ["N", 0.0, 0.5, 0.0706], ["N", 0.1667, 0.8333, 0.0706], ["N", 0.0, 0.0, 0.0706], ["N", 0.1667, 0.3333, 0.0706], ["N", 0.3333, 0.6667, 0.0706], ["N", 0.3333, 0.1667, 0.0706], ["N", 0.5, 0.5, 0.0706], ["N", 0.6667, 0.8333, 0.0706], ["N", 0.5, 0.0, 0.0706], ["N", 0.6667, 0.3333, 0.0706], ["N", 0.8333, 0.6667, 0.0706], ["N", 0.8333, 0.1667, 0.0706], ["Ga", 0.0, 0.5, 0.1133], ["Ga", 0.1667, 0.8333, 0.1133], ["Ga", 0.0, 0.0, 0.1133], ["Ga", 0.1667, 0.3333, 0.1133], ["Ga", 0.3333, 0.6667, 0.1133], ["Ga", 0.3333, 0.1667, 0.1133], ["Ga", 0.5, 0.5, 0.1133], ["Ga", 0.6667, 0.8333, 0.1133], ["Ga", 0.5, 0.0, 0.1133], ["Ga", 0.6667, 0.3333, 0.1133], ["Ga", 0.8333, 0.6667, 0.1133], ["Ga", 0.8333, 0.1667, 0.1133], ["N", 0.1667, 0.6667, 0.1272], ["N", 0.3333, 1.0, 0.1272], ["N", 0.1667, 0.1667, 0.1272], ["N", 0.3333, 0.5, 0.1272], ["N", 0.5, 0.8333, 0.1272], ["N", 0.5, 0.3333, 0.1272], ["N", 0.6667, 0.6667, 0.1272], ["N", 0.8333, 1.0, 0.1272], ["N", 0.6667, 0.1667, 0.1272], ["N", 0.8333, 0.5, 0.1272], ["N", 0.0, 0.8333, 0.1272], ["N", 1.0, 0.3333, 0.1272], ["Ga", 0.1667, 0.6667, 0.1699], ["Ga", 0.3333, 1.0, 0.1699], ["Ga", 0.1667, 0.1667, 0.1699], ["Ga", 0.3333, 0.5, 0.1699], ["Ga", 0.5, 0.8333, 0.1699], ["Ga", 0.5, 0.3333, 0.1699], ["Ga", 0.6667, 0.6667, 0.1699], ["Ga", 0.8333, 1.0, 0.1699], ["Ga", 0.6667, 0.1667, 0.1699], ["Ga", 0.8333, 0.5, 0.1699], ["Ga", 0.0, 0.8333, 0.1699], ["Ga", 1.0, 0.3333, 0.1699], ["N", 0.0, 0.5, 0.1838], ["N", 0.1667, 0.8333, 0.1838], ["N", 0.0, 0.0, 0.1838], ["N", 0.1667, 0.3333, 0.1838], ["N", 0.3333, 0.6667, 0.1838], ["N", 0.3333, 0.1667, 0.1838], ["N", 0.5, 0.5, 0.1838], ["N", 0.6667, 0.8333, 0.1838], ["N", 0.5, 0.0, 0.1838], ["N", 0.6667, 0.3333, 0.1838], ["N", 0.8333, 0.6667, 0.1838], ["N", 0.8333, 0.1667, 0.1838], ["Ga", 0.0, 0.5, 0.2265], ["Ga", 0.1667, 0.8333, 0.2265], ["Ga", 0.0, 0.0, 0.2265], ["Ga", 0.1667, 0.3333, 0.2265], ["Ga", 0.3333, 0.6667, 0.2265], ["Ga", 0.3333, 0.1667, 0.2265], ["Ga", 0.5, 0.5, 0.2265], ["Ga", 0.6667, 0.8333, 0.2265], ["Ga", 0.5, 0.0, 0.2265], ["Ga", 0.6667, 0.3333, 0.2265], ["Ga", 0.8333, 0.6667, 0.2265], ["Ga", 0.8333, 0.1667, 0.2265], ["N", 0.1667, 0.6667, 0.2405], ["N", 0.3333, 1.0, 0.2405], ["N", 0.1667, 0.1667, 0.2405], ["N", 0.3333, 0.5, 0.2405], ["N", 0.5, 0.8333, 0.2405], ["N", 0.5, 0.3333, 0.2405], ["N", 0.6667, 0.6667, 0.2405], ["N", 0.8333, 1.0, 0.2405], ["N", 0.6667, 0.1667, 0.2405], ["N", 0.8333, 0.5, 0.2405], ["N", 0.0, 0.8333, 0.2405], ["N", 1.0, 0.3333, 0.2405], ["H", 0.3333, 1.0, 0.2627], ["H", 0.1667, 0.1667, 0.2627], ["H", 0.3333, 0.5, 0.2627], ["H", 0.5, 0.8333, 0.2627], ["H", 0.6667, 0.6667, 0.2627], ["H", 0.6667, 0.1667, 0.2627], ["H", 0.8333, 0.5, 0.2627], ["H", 0.0, 0.8333, 0.2627], ["H", 1.0, 0.3333, 0.2627], ["O", 0.9972, 0.1028, 0.8529], ["Ge", 0.9424, 0.9001, 0.9287], ["Ge", 0.2935, 0.3789, 0.6731], ["O", 0.1198, 0.3425, 0.816], ["Al", 0.6675, 0.8373, 0.9026], ["O", 0.8076, 0.1776, 0.747], ["O", 0.0505, 0.7104, 0.75], ["O", 0.084, 0.2247, 0.7551], ["O", 0.7327, 0.3768, 0.7392], ["O", 0.1036, 0.7635, 0.6566], ["O", 0.1161, 0.5074, 0.8721], ["O", 0.778, 0.1316, 0.8818], ["O", 0.7558, 0.5761, 0.9653], ["Ge", 0.7241, 0.9437, 0.7918], ["Al", 0.6619, 0.9952, 0.6736], ["O", 0.5077, 0.2331, 0.7057], ["Ge", 0.958, 0.1584, 0.6701], ["O", 0.6586, 0.766, 0.8687], ["Ge", 0.6905, 0.6114, 0.9341], ["Ge", 0.0644, 0.8008, 0.8445], ["O", 0.1273, 0.0877, 0.8002], ["Ge", 0.448, 0.8658, 0.9382], ["O", 0.1122, 0.9729, 0.9151], ["O", 0.5691, 0.2193, 0.9052], ["O", 0.6423, 0.7395, 0.9341], ["O", 0.2806, 0.1348, 0.7492], ["O", 0.4598, 0.2679, 0.8552], ["Ge", 0.7532, 0.4768, 0.7693], ["O", 0.7047, 0.7908, 0.8075], ["O", 0.3189, 0.4314, 0.8606], ["Al", 0.0092, 0.5575, 0.8901], ["Al", 0.5142, 0.1499, 0.944], ["Ge", 0.5978, 0.772, 0.7302], ["O", 0.9155, 0.9362, 0.9636], ["O", 0.6847, 0.3361, 0.6522], ["O", 0.8751, 0.4085, 0.9085], ["O", 0.857, 0.2045, 0.9572], ["O", 0.3996, 0.3897, 0.8064], ["O", 0.8126, 0.0067, 0.6944], ["Ge", 0.4983, 0.331, 0.8939], ["Ge", 0.9816, 0.2758, 0.7356], ["Ge", 0.1294, 0.922, 0.6727], ["O", 0.2517, 0.9787, 0.7002], ["O", 0.8589, 0.7273, 0.9162], ["O", 0.121, 0.8236, 0.9622], ["Ge", 0.2989, 0.4491, 0.823], ["Ge", 0.4838, 0.0086, 0.786], ["Al", 0.8165, 0.4929, 0.8323], ["O", 0.174, 0.5793, 0.7806], ["O", 0.6817, 0.9063, 0.7552], ["O", 0.6765, 0.844, 0.6534], ["O", 0.5353, 0.0185, 0.6524], ["O", 0.1342, 0.2991, 0.6507], ["O", 0.9918, 0.5016, 0.9618], ["O", 0.4926, 0.4857, 0.9571], ["O", 0.122, 0.7207, 0.9041], ["Ge", 0.0784, 0.6638, 0.7845], ["Ge", 0.1755, 0.8619, 0.9267], ["O", 0.6578, 0.136, 0.6963], ["O", 0.6785, 0.3043, 0.9578], ["Ge", 0.9329, 0.6132, 0.6659], ["O", 0.2177, 0.9498, 0.859], ["O", 0.978, 0.9182, 0.7515], ["O", 0.349, 0.7006, 0.6506], ["O", 0.8173, 0.1497, 0.6503], ["Ge", 0.3577, 0.6768, 0.7788], ["O", 0.5201, 0.8193, 0.701], ["Ge", 0.3472, 0.6793, 0.6872], ["Ge", 0.3296, 0.1533, 0.7125], ["Ge", 0.8157, 0.8568, 0.6778], ["Ge", 0.7432, 0.7406, 0.8407], ["O", 0.4514, 0.6473, 0.7512], ["O", 0.6086, 0.994, 0.8065], ["O", 0.9617, 0.617, 0.8557], ["O", 0.191, 0.3028, 0.9613], ["O", 0.2278, 0.6996, 0.7071], ["O", 0.3858, 0.6276, 0.8135], ["Ge", 0.5527, 0.1883, 0.6693], ["Ge", 0.0351, 0.1593, 0.8167], ["O", 0.6899, 0.557, 0.8367], ["O", 0.7236, 0.7431, 0.7113], ["O", 0.7437, 0.3414, 0.8527], ["O", 0.39, 0.171, 0.9615], ["O", 0.3607, 0.957, 0.9245], ["O", 0.4375, 0.4482, 0.6509], ["Ge", 0.1101, 0.0811, 0.7613], ["O", 0.5454, 0.0176, 0.9615], ["O", 0.8239, 0.6769, 0.6519], ["O", 0.02, 0.2745, 0.6988], ["O", 0.2459, 0.232, 0.6951], ["O", 0.4049, 0.0825, 0.808], ["O", 0.9583, 0.0088, 0.6536], ["O", 0.3641, 0.8376, 0.7759], ["O", 0.6271, 0.4985, 0.902], ["Ge", 0.384, 0.0696, 0.8454], ["O", 0.9696, 0.4914, 0.6516], ["O", 0.9292, 0.6155, 0.7041], ["O", 0.5186, 0.0529, 0.8603], ["O", 0.9274, 0.8343, 0.8429], ["O", 0.8582, 0.9739, 0.9057], ["O", 0.9718, 0.864, 0.6946], ["Al", 0.9114, 0.7558, 0.7327], ["O", 0.3132, 0.5115, 0.9168], ["Ge", 0.3315, 0.3905, 0.9389], ["Ge", 0.6726, 0.1988, 0.7322], ["Al", 0.0662, 0.6012, 0.7222], ["O", 0.401, 0.1661, 0.6526], ["O", 0.0752, 0.2693, 0.9024], ["Ge", 0.9359, 0.1332, 0.8851], ["O", 0.5261, 0.1002, 0.7539], ["O", 0.02, 0.4459, 0.7383], ["O", 0.1341, 0.7939, 0.8108], ["O", 0.1613, 0.9947, 0.6382], ["O", 0.9049, 0.5331, 0.7967], ["O", 0.5488, 0.8919, 0.9082], ["O", 0.3427, 0.2805, 0.911], ["Al", 0.5369, 0.3926, 0.8231], ["Ge", 0.8575, 0.3561, 0.9452], ["O", 0.8784, 0.0956, 0.7984], ["Ge", 0.2039, 0.433, 0.8871], ["Ge", 0.67, 0.1973, 0.8748], ["O", 0.353, 0.721, 0.9594], ["O", 0.6531, 0.3779, 0.7994], ["O", 0.7777, 0.6337, 0.7576], ["O", 0.3218, 0.514, 0.6971]]}, "definitions": "The barrier for holes is the channel's valence edge less the insulator's, and that for electrons is the insulator's conduction edge less the channel's. By our own rule, the glass's valence edge passes over one filled level for every 20 anions, which in oxides usually puts it 0.2 to 0.7 eV under the highest, and with nitrogen can put it further. Its conduction edge passes over up to as many empty levels that are spread over fewer than ten atoms.", "run_times": ["r²SCAN and HSE06 on the channel's crystal (4 atoms): 11 s on 16 vCPUs (Intel Xeon).", "melt, quench and vibrations of the glass with PET-MAD, 6 runs (116 atoms): 2,200 to 2,791 s each on 4 vCPUs (AMD EPYC).", "r²SCAN relaxation of the glass in the DFT code, 6 runs (116 atoms): 243 to 450 s each on 16 vCPUs (Intel Xeon).", "levels of the glass in the DFT code, once with HSE06 and twice with dielectric-dependent PBE0, 6 runs (116 atoms): 543 to 1,738 s each on 16 vCPUs (Intel Xeon).", "melt and quench of the insulator on the channel with PET-MAD, 10 runs (293 atoms): 981 to 2,770 s each on 16 vCPUs (AMD EPYC, Intel Xeon).", "r²SCAN relaxation of the stack in the DFT code, 10 runs (383 atoms): 373 to 1,180 s each on 16 vCPUs (Intel Xeon)."]}